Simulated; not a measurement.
{"layers_of": "H", "formula": "H", "series": "Only the coverage changes.", "face": "hexagonal MoSi₂(10-11)", "about": "Part of a network of reactions for the thermal atomic layer deposition of MoSi2 on itself. The slab was cut from the crystal at rev-vdW-DF2's lattice (a = 4.612, c = 6.600 Å), and is 6.8 Å thick, with its lowest 45% of atoms held and Si outermost. In rev-vdW-DF2 it had the lowest surface energy, by only 0.7%, of 24 endings of 6 low-index faces that aren't polar, each in its smallest cell, at chemical potentials midway between those of the film's equilibria with its two neighbouring solids. In rev-vdW-DF2's tests of this slab with Cl, CO and an adatom, a finer k-mesh than the energies' moved an energy of adsorption by up to 0.02 eV (1.5%), a wider cell (where the site was the same) by 0.02 eV (1.3%), and more held layers by 0.03 eV (2.0%), where the percentages are of those energies' mean size. The solid MoSi2 of a cycle's reactions is the usual form, against which this one's static energy is +0.028 eV an atom in rev-vdW-DF2. The film is taken to be this form of the crystal, though it may grow in another, or be amorphous.", "method": "Plane-wave PAW DFT in our DFT code. rev-vdW-DF2 made the structures and vibrations, from starts that learned potentials proposed, and r²SCAN+rVV10, optB88-vdW and RPBE are single points on those structures. optB88-vdW is close kin to rev-vdW-DF2, so their agreement shows little. RPBE has no dispersion, so it binds large fragments too weakly, to the slab and to each other. A star marks what is adsorbed. Energies are electronic, with no zero-point energy unless they say so. PET-MAD ran with D3 dispersion. The slab is Mo18Si42, with its lowest 27 atoms held, in a cell of 1.07 nm² by 22.5 Å, with a dipole correction. Its k-mesh is 2×2 shifted for structures and 3×3 for energies, which are extrapolated from a Gaussian smearing of 0.2 eV. Each energy had a search for lower electronic states. rev-vdW-DF2's also tested for a magnet, and the other methods have spin only where it found one. Each layer is the lowest that was found with every copy whole and touching the slab, and with no atom of the slab over about 1.8 Å from its site. It has to repeat with the cell, so an order that doesn't fit is missed. Copies may not come within bonding distance, of about 1.25 single bonds, except by metal, Si or B atoms, or as bare P. Nothing here tests a layer against breaking up, or against a compound of the film.", "known_errors": ["Against 9 binding energies of H, O and small molecules on Ru, Rh and Ir, derived from measurements, the mean absolute error was 0.33 eV (29% of the mean size) in rev-vdW-DF2, 0.49 (43%) in r²SCAN+rVV10, 0.33 (29%) in optB88-vdW and 0.29 (25%) in RPBE. In rev-vdW-DF2, all of them were too strong. RPBE's error is mostly that of NH₃ and two alkanes, which it binds too weakly or not at all. In rev-vdW-DF2, 7 differences between them of over 0.2 eV (0.61 on average) were 25% off, and 100% had the right sign. So rev-vdW-DF2 missed our pass mark (0.2 eV and 25%, with differences under 50% off and 85% right in sign). Trends between faces are barely tested. No measured case had a halogen, a precursor or a large ligand, or was on Mo or a compound.", "Against the 7 densest layers seen in vacuum on Ru and Rh, the mean absolute error was 0.10 of a layer (17% of the mean size) in rev-vdW-DF2, 0.14 (23%) in r²SCAN+rVV10, 0.10 (17%) in optB88-vdW and 0.08 (14%) in RPBE. Ours end where one more molecule binds by under 30 kT, partly at assumed temperatures, and Cl's and Br's were 56% and 31% too dense in rev-vdW-DF2, though slow sticking may limit the measured ones. Against 2 measured falls of binding with coverage on Ru, the mean absolute error was 0.18 eV (41% of the mean size) in rev-vdW-DF2, 0.15 (34%) in r²SCAN+rVV10, 0.18 (40%) in optB88-vdW and 0.07 (16%) in RPBE. So rev-vdW-DF2 met our pass mark (20% in the layers, and 0.2 eV and 50% in the falls). No measured case was of a large ligand, or on Mo or a compound.", "For 42 random fragments and faces, a search twice as long from another seed differed by 0.010 eV a copy on average over 216 counts (4% of their mean change with coverage), and 0.24 at worst, where no atom of the slab had moved by over 0.8 Å. Where one had, it was 0.037 eV a copy on average over 69 counts (11% of their mean change with coverage), and 0.23 at worst.", "In 54 random cases with no spin in the narrower cells, VASP's r²SCAN+rVV10 gave the changes in a copy's mean energy with coverage within 0.011 eV of this program's on average (2.4% of their mean size), and 0.05 eV at worst."], "search": "At each count the learned potential PET-MAD began 64 to 144 relaxations, of ordered and random arrangements and of changes to the lowest. Another learned potential also ranked the lowest, with short anneals. DFT relaxed up to 5 of each count, and a lower one may exist.", "reaction": "½ H2(g) → H*", "how_to_read": "A further copy's energy is the mean for those added since the row before. Structures have z from the clean slab's highest atom. Only the last listed copy vibrates, with everything else still, and it needn't be a typical one.", "clean_face_in_rev-vdW-DF2": {"sides_Å": [[10.36, 0.0], [-1.12, 10.3]], "repeats_of_its_smallest_cell": 3, "work_function_eV": 5.07, "highest_atoms_Å": "Si 7.35 4.27 -2.24; Si 4.27 0.84 -2.24; Si 0.07 7.71 -2.24; Mo 5.42 5.99 -2.35; Mo 2.34 2.56 -2.35; Mo 8.50 9.43 -2.35; Mo 9.78 3.63 -1.65; Mo 6.70 0.19 -1.65; Mo 2.50 7.06 -1.65; Mo 5.26 3.06 -1.21; Mo 1.06 9.92 -1.21; Mo 8.34 6.49 -1.21; Si 0.32 1.28 -1.00; Si 6.47 8.15 -1.00; Si 3.40 4.71 -1.00; Si 7.66 2.41 -0.60; Si 3.46 9.27 -0.60; Si 0.38 5.84 -0.60; Si 1.50 3.45 0.00; Si 8.78 0.02 0.00; Si 4.57 6.89 0.00; Si 6.31 5.17 0.00; Si 3.23 1.74 0.00; Si 9.38 8.61 0.00"}, "layers": [{"copies": 1, "per_nm²": 0.9, "each_further_copy_eV": {"rev-vdW-DF2": -0.45, "r²SCAN+rVV10": -0.56, "optB88-vdW": -0.43, "RPBE": -0.31, "range": "0.25 eV, 57% of their mean size (0.13 eV without RPBE)", "signs": "agree"}, "in_rev-vdW-DF2": {"copies_by_their_bonds": {"H to 1 Mo and 1 Si": 1}, "bonds_to_the_slab_Å": {"H–Mo": "2.01", "H–Si": "1.62"}, "mean_bader_charge_e": -0.57, "work_function_eV": 4.95, "largest_move_of_a_slab_atom_Å": 0.34, "the_last_copy's_wavenumbers_cm-1": "545 928 1435", "structure_Å": "H 0.18 9.07 0.38"}}, {"copies": 4, "per_nm²": 3.7, "each_further_copy_eV": {"rev-vdW-DF2": -0.37, "r²SCAN+rVV10": -0.48, "optB88-vdW": -0.36, "RPBE": -0.25, "range": "0.23 eV, 63% of their mean size (0.12 eV without RPBE)", "signs": "agree"}, "mean_of_all_copies_eV": {"rev-vdW-DF2": -0.39, "r²SCAN+rVV10": -0.5, "optB88-vdW": -0.38, "RPBE": -0.27}, "in_rev-vdW-DF2": {"copies_by_their_bonds": {"H to 1 Mo and 1 Si": 3, "H to 1 Si": 1}, "bonds_to_the_slab_Å": {"H–Mo": "2.00 to 2.02", "H–Si": "1.50 to 1.63"}, "to_the_nearest_other_copy_Å": "3.01 to 4.62", "mean_bader_charge_e": -0.58, "work_function_eV": 4.73, "largest_move_of_a_slab_atom_Å": 0.37, "the_last_copy_is_bonded": "H to 1 Mo and 1 Si", "the_last_copy's_wavenumbers_cm-1": "571 900 1411", "structure_Å": "H 0.18 9.07 0.39; H 4.40 2.20 0.38; H 8.00 2.71 0.96; H 7.44 5.61 0.39"}}, {"copies": 6, "per_nm²": 5.6, "each_further_copy_eV": {"rev-vdW-DF2": -0.24, "r²SCAN+rVV10": -0.31, "optB88-vdW": -0.25, "RPBE": -0.14, "range": "0.17 eV, 72% of their mean size (0.07 eV without RPBE)", "signs": "agree"}, "mean_of_all_copies_eV": {"rev-vdW-DF2": -0.34, "r²SCAN+rVV10": -0.43, "optB88-vdW": -0.34, "RPBE": -0.22}, "in_rev-vdW-DF2": {"copies_by_their_bonds": {"H to 1 Si": 3, "H to 1 Mo and 1 Si": 3}, "bonds_to_the_slab_Å": {"H–Mo": "2.02", "H–Si": "1.51 to 1.63"}, "to_the_nearest_other_copy_Å": "3.02", "mean_bader_charge_e": -0.59, "work_function_eV": 4.82, "largest_move_of_a_slab_atom_Å": 0.36, "the_last_copy_is_bonded": "H to 1 Mo and 1 Si", "the_last_copy's_wavenumbers_cm-1": "565 931 1386", "structure_Å": "H 0.70 6.12 0.98; H 3.78 9.56 0.98; H 7.98 2.69 0.98; H 7.47 5.60 0.37; H 0.18 9.03 0.37; H 4.39 2.17 0.37"}}, {"copies": 10, "per_nm²": 9.4, "each_further_copy_eV": {"rev-vdW-DF2": -0.09, "r²SCAN+rVV10": -0.15, "optB88-vdW": -0.07, "RPBE": 0.0, "range": "0.15 eV, of values near zero (0.08 eV without RPBE)", "signs": "too near zero to tell"}, "mean_of_all_copies_eV": {"rev-vdW-DF2": -0.24, "r²SCAN+rVV10": -0.32, "optB88-vdW": -0.23, "RPBE": -0.13}, "in_rev-vdW-DF2": {"copies_by_their_bonds": {"H to 1 Si": 6, "H to 1 Mo and 1 Si": 4}, "bonds_to_the_slab_Å": {"H–Mo": "1.84 to 2.04", "H–Si": "1.50 to 1.75"}, "to_the_nearest_other_copy_Å": "2.21 to 3.08", "mean_bader_charge_e": -0.58, "work_function_eV": 4.72, "largest_move_of_a_slab_atom_Å": 0.37, "the_last_copy_is_bonded": "H to 1 Si", "the_last_copy's_wavenumbers_cm-1": "545 696 2061", "structure_Å": "H 7.46 5.61 0.37; H 0.71 6.14 0.98; H 4.75 10.17 -0.03; H 1.13 3.13 1.39; H 4.77 1.99 0.22; H 7.30 10.09 1.38; H 0.48 8.90 0.26; H 2.94 1.85 1.47; H 7.90 2.63 1.04; H 9.01 8.65 1.48"}}, {"copies": 12, "per_nm²": 11.2, "each_further_copy_eV": {"rev-vdW-DF2": -0.42, "r²SCAN+rVV10": -0.46, "optB88-vdW": -0.38, "RPBE": -0.28, "range": "0.18 eV, 47% of their mean size (0.08 eV without RPBE)", "signs": "agree"}, "mean_of_all_copies_eV": {"rev-vdW-DF2": -0.27, "r²SCAN+rVV10": -0.35, "optB88-vdW": -0.26, "RPBE": -0.16}, "in_rev-vdW-DF2": {"copies_by_their_bonds": {"H to 1 Si": 6, "H to 1 Mo and 1 Si": 4, "H to 1 Mo": 2}, "bonds_to_the_slab_Å": {"H–Mo": "1.73 to 2.02", "H–Si": "1.50 to 1.83"}, "to_the_nearest_other_copy_Å": "2.09 to 2.77", "mean_bader_charge_e": -0.53, "work_function_eV": 4.7, "largest_move_of_a_slab_atom_Å": 0.35, "the_last_copy_is_bonded": "H to 1 Si", "the_last_copy's_wavenumbers_cm-1": "549 712 2067", "structure_Å": "H 4.39 2.19 0.38; H 9.07 3.48 0.00; H 4.20 6.65 1.36; H 5.10 10.48 -0.06; H 7.83 5.52 0.27; H 7.12 9.97 1.37; H 3.58 9.38 1.03; H 0.52 5.89 1.10; H 1.90 6.95 -0.07; H 9.04 8.79 1.45; H 0.54 8.87 0.24; H 5.98 5.30 1.46"}}, {"copies": 14, "per_nm²": 13.1, "each_further_copy_eV": {"rev-vdW-DF2": -0.05, "r²SCAN+rVV10": -0.1, "optB88-vdW": -0.08, "RPBE": 0.01, "range": "0.11 eV, of values near zero (0.05 eV without RPBE)", "signs": "too near zero to tell"}, "mean_of_all_copies_eV": {"rev-vdW-DF2": -0.24, "r²SCAN+rVV10": -0.31, "optB88-vdW": -0.23, "RPBE": -0.13}, "in_rev-vdW-DF2": {"copies_by_their_bonds": {"H to 1 Si": 9, "H to 1 Mo and 1 Si": 3, "H to 1 Mo": 2}, "bonds_to_the_slab_Å": {"H–Mo": "1.74 to 1.88", "H–Si": "1.50 to 1.67"}, "to_the_nearest_other_copy_Å": "2.10 to 2.87", "mean_bader_charge_e": -0.56, "work_function_eV": 4.79, "largest_move_of_a_slab_atom_Å": 0.25, "the_last_copy_is_bonded": "H to 1 Mo and 1 Si", "the_last_copy's_wavenumbers_cm-1": "519 1200 1433", "structure_Å": "H 5.98 5.26 1.47; H 7.94 2.60 1.03; H 0.49 5.94 1.10; H 9.04 8.68 1.47; H 4.21 6.63 1.37; H 1.14 3.16 1.38; H 1.90 6.98 -0.06; H 0.49 8.92 0.24; H 4.73 2.05 0.24; H 7.29 10.09 1.38; H 6.10 0.11 -0.05; H 3.57 9.31 1.09; H 2.91 1.83 1.47; H 7.81 5.44 0.23"}}, {"copies": 16, "per_nm²": 15.0, "each_further_copy_eV": {"rev-vdW-DF2": -0.2, "r²SCAN+rVV10": -0.29, "optB88-vdW": -0.16, "RPBE": -0.05, "range": "0.24 eV, 137% of their mean size (0.13 eV without RPBE)", "signs": "agree"}, "mean_of_all_copies_eV": {"rev-vdW-DF2": -0.23, "r²SCAN+rVV10": -0.31, "optB88-vdW": -0.22, "RPBE": -0.12}, "in_rev-vdW-DF2": {"copies_by_their_bonds": {"H to 1 Si": 9, "H to 1 Mo and 1 Si": 3, "H to 1 Mo": 3, "H to 2 Si": 1}, "bonds_to_the_slab_Å": {"H–Mo": "1.74 to 1.87", "H–Si": "1.50 to 1.74"}, "to_the_nearest_other_copy_Å": "2.11 to 2.39", "mean_bader_charge_e": -0.55, "work_function_eV": 4.68, "largest_move_of_a_slab_atom_Å": 0.27, "the_last_copy_is_bonded": "H to 1 Si", "the_last_copy's_wavenumbers_cm-1": "550 708 2067", "structure_Å": "H 4.74 2.06 0.25; H 9.17 3.56 -0.06; H 4.21 6.63 1.37; H 2.93 1.85 1.46; H 4.98 10.41 -0.06; H 7.79 5.50 0.24; H 2.38 4.55 0.31; H 7.24 10.04 1.37; H 3.58 9.32 1.09; H 0.49 5.80 1.07; H 0.94 2.96 1.37; H 1.87 6.92 -0.06; H 9.05 8.71 1.46; H 0.52 8.92 0.24; H 7.79 2.45 1.08; H 5.97 5.25 1.46"}}, {"copies": 18, "per_nm²": 16.9, "each_further_copy_eV": {"rev-vdW-DF2": -0.01, "r²SCAN+rVV10": -0.1, "optB88-vdW": 0.06, "RPBE": 0.11, "range": "0.21 eV, of values near zero (0.16 eV without RPBE)", "signs": "differ"}, "mean_of_all_copies_eV": {"rev-vdW-DF2": -0.21, "r²SCAN+rVV10": -0.28, "optB88-vdW": -0.19, "RPBE": -0.1}, "in_rev-vdW-DF2": {"copies_by_their_bonds": {"H to 1 Si": 9, "H to 1 Mo and 1 Si": 5, "H to 1 Mo": 3, "H to 2 Si": 1}, "bonds_to_the_slab_Å": {"H–Mo": "1.73 to 1.84", "H–Si": "1.50 to 1.81"}, "to_the_nearest_other_copy_Å": "2.10 to 2.37", "mean_bader_charge_e": -0.53, "work_function_eV": 4.54, "largest_move_of_a_slab_atom_Å": 0.25, "the_last_copy_is_bonded": "H to 1 Mo and 1 Si", "the_last_copy's_wavenumbers_cm-1": "685 866 1485", "structure_Å": "H 9.17 8.74 1.44; H 7.12 9.77 1.35; H 6.14 5.25 1.45; H 0.56 5.86 1.10; H 0.67 8.96 0.28; H 9.22 3.45 -0.04; H 1.94 6.98 -0.05; H 4.25 6.55 1.35; H 9.67 1.10 0.32; H 6.12 0.11 -0.06; H 4.40 3.95 0.10; H 7.81 2.36 1.08; H 3.60 9.32 1.07; H 1.16 3.15 1.36; H 2.98 1.79 1.46; H 4.80 1.89 0.18; H 8.02 5.34 0.21; H -2.87 7.37 0.10"}}, {"copies": 22, "per_nm²": 20.6, "each_further_copy_eV": {"rev-vdW-DF2": 0.32, "r²SCAN+rVV10": 0.28, "optB88-vdW": 0.36, "RPBE": 0.46, "range": "0.18 eV, 51% of their mean size (0.08 eV without RPBE)", "signs": "agree"}, "mean_of_all_copies_eV": {"rev-vdW-DF2": -0.11, "r²SCAN+rVV10": -0.18, "optB88-vdW": -0.09, "RPBE": 0.0}, "in_rev-vdW-DF2": {"copies_by_their_bonds": {"H to 1 Si": 12, "H to 1 Mo and 1 Si": 7, "H to 1 Mo": 3}, "bonds_to_the_slab_Å": {"H–Mo": "1.71 to 1.81", "H–Si": "1.50 to 1.88"}, "to_the_nearest_other_copy_Å": "2.09 to 2.34", "mean_bader_charge_e": -0.52, "work_function_eV": 4.17, "largest_move_of_a_slab_atom_Å": 0.34, "the_last_copy_is_bonded": "H to 1 Si", "the_last_copy's_wavenumbers_cm-1": "626 732 1868", "structure_Å": "H 9.29 8.66 1.45; H 7.17 9.61 1.35; H 6.21 5.42 1.46; H 0.46 5.85 1.08; H 0.79 8.81 0.23; H 9.33 3.59 0.02; H 1.92 6.94 0.00; H 3.95 6.02 1.30; H 9.58 1.05 0.34; H 6.17 0.09 0.01; H 4.21 3.94 0.00; H 7.87 2.34 1.00; H 3.55 9.30 1.09; H 0.90 2.54 1.27; H 3.09 1.78 1.48; H 4.91 1.86 0.22; H 8.11 5.38 0.25; H 7.48 7.40 0.06; H 6.24 3.49 0.34; H 2.16 4.43 0.64; H 1.32 0.50 0.07; H 5.26 7.86 0.61"}}, {"copies": 25, "per_nm²": 23.4, "mean_of_all_copies_eV": {"rev-vdW-DF2": -0.05, "r²SCAN+rVV10": -0.12, "optB88-vdW": -0.03, "RPBE": 0.07}, "in_rev-vdW-DF2": {"copies_by_their_bonds": {"H to 1 Si": 13, "H to 1 Mo and 1 Si": 5, "H to 1 Mo": 4, "H to 1 Mo and 2 Si": 2, "H to 2 Si": 1}, "bonds_to_the_slab_Å": {"H–Mo": "1.72 to 1.81", "H–Si": "1.49 to 1.90"}, "to_the_nearest_other_copy_Å": "1.82 to 2.35", "mean_bader_charge_e": -0.53, "work_function_eV": 4.23, "largest_move_of_a_slab_atom_Å": 1.36, "the_last_copy_is_bonded": "H to 1 Mo and 2 Si", "the_last_copy's_wavenumbers_cm-1": "531 1063 1609", "structure_Å": "H 3.54 9.06 1.09; H 4.76 10.17 -0.05; H 4.75 1.86 0.24; H -2.87 7.31 0.06; H 3.94 5.99 1.26; H 1.30 0.27 0.12; H -0.91 3.54 -0.13; H 5.27 7.79 0.57; H 0.95 3.09 1.39; H 1.93 6.87 -0.06; H 0.53 5.79 1.02; H 0.75 8.62 0.17; H 9.32 8.58 1.51; H 10.22 1.47 0.25; H 6.44 1.31 1.72; H 4.29 3.94 0.07; H 3.23 -0.08 0.30; H 9.00 0.53 1.33; H 2.31 4.58 0.20; H 6.24 5.40 1.41; H 2.93 1.86 1.48; H 8.18 5.33 0.20; H 6.89 8.81 1.11; H 8.19 2.56 0.76; H 6.34 3.47 0.28"}}], "denser_layers": "The search stopped at our limit of 24 copies a nm². The last rows may lie past any real saturation.", "unevenness": "In rev-vdW-DF2 these counts lie above patches of a thinner and a denser layer: 10 (0.44 eV a cell). Either the copies gather into islands, or the denser layer rebuilds the face, or the cell or the search missed a lower arrangement.", "whether_the_methods_agree_on_further_copies": {"margin_eV": 0.05, "on_each_member's_sign": {"agree": 6, "disagree": 1, "too_close_to_tell": 2}, "on_each_pair's_order": {"agree": 31, "disagree": 0, "too_close_to_tell": 5}}, "doubts": ["Some of these results are doubtful; see the notes after them."], "notes_on_the_results": {"doubts": ["With 25 in the cell, atoms of the slab move by up to 1.4 Å, which the listed structures don't show. So those energies include a lifting of atoms or a rebuilding of the face, which wasn't searched for itself. They can lie several eV a cell above the lowest, so no further copy's energy is listed between such a row and the next."]}, "run_times": ["a search for a fragment's layers with the learned potential PET-MAD (85 atoms): 1,948 s on 16 vCPUs (AMD EPYC).", "anneals by molecular dynamics, and relaxations with a learned potential, and not DFT, 10 runs (61 to 85 atoms): 77 to 120 s each on one shared H100.", "relaxations with a learned potential, and not DFT, 10 runs (61 to 85 atoms): 1 to 2 s each on one shared H100.", "rev-vdW-DF2 relaxation of a slab in our DFT code, 43 runs (60 to 85 atoms): 24 to 132 s each on 16 vCPUs (AMD EPYC, Intel Xeon).", "rev-vdW-DF2 single point on a slab in our DFT code, with a search for lower electronic states, 12 runs (60 to 85 atoms): 17 to 241 s each on 16 vCPUs (AMD EPYC, Intel Xeon).", "r²SCAN+rVV10 single point on a slab in our DFT code, with a search for lower electronic states, 11 runs (60 to 85 atoms): 55 to 171 s each on 16 vCPUs (AMD EPYC, Intel Xeon).", "optB88-vdW single point on a slab in our DFT code, with a search for lower electronic states, 11 runs (60 to 85 atoms): 18 to 101 s each on 16 vCPUs (AMD EPYC, Intel Xeon).", "RPBE single point on a slab in our DFT code, with a search for lower electronic states, 11 runs (60 to 85 atoms): 17 to 39 s each on 16 vCPUs (AMD EPYC, Intel Xeon).", "rev-vdW-DF2 force constants of an adsorbate by finite differences in our DFT code, 10 runs (61 to 85 atoms): 36 to 127 s each on 16 vCPUs (AMD EPYC, Intel Xeon)."]}